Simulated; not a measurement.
{"formula": "Zr3Fe4Ge2Si2", "space_group": "Immm", "property": "magnetic ground state among collinear orders", "method": {"name": "r²SCAN", "program": "dft", "known_error": "On metals of V to Ni other than oxides and halides in our tests, it told rightly whether a magnet has a net moment or is an antiferromagnet in 82 of 96, made strong magnets' net moments 14% too large on average, and gave moments to 13 of 22 that have no magnetic order. Its competing phases and elements may have used one too. Put on one zero, their energies agreed within 0.13 meV per atom in nine of ten, but about one magnetic run in fifty ended in another state."}, "notes": ["The moments are spins alone, and a site's is that within a sphere whose radius is about 0.4 of its atom's shortest bond.", "A label such as Zr2 counts that element's sites, in the structure's order.", "r²SCAN puts the magnetic metals Cr, Fe and Co too low in energy beside many of their compounds, so one that has been made can seem unstable, most of all where that element is among its competing phases.", "r²SCAN can give a metal moments that are too large, or that the real one lacks, and can choose the wrong order."], "caution": "Some of these results are doubtful; see the notes after them.", "values": {"magnetic_order": "antiferromagnetic", "kind_of_order_is_decided_in_this_method": true, "net_moment_μB_per_formula_unit": 0.0, "site_moments_μB": {"Zr2": [0.07, -0.07], "Fe": [2.28, -2.28]}, "list_of_orders": [{"order": "parallel spins", "energy_meV_per_magnetic_atom": 0}, {"order": "spins opposed in none of the Fe–Fe pairs at 2.51 Å, half at 2.75 Å, all at 4.11 Å, all at 4.64 Å and all at 4.69 Å", "energy_meV_per_magnetic_atom": 10.0}, {"order": "the ground state's order (spins opposed in none of the Fe–Fe pairs at 2.51 Å, half at 2.75 Å, all at 4.11 Å, all at 4.64 Å and none at 4.69 Å)", "energy_meV_per_magnetic_atom": 10.9}, {"order": "spins opposed in none of the Fe–Fe pairs at 2.51 Å, 1/4 at 2.75 Å, none at 4.11 Å, half at 4.64 Å and half at 4.69 Å", "energy_meV_per_magnetic_atom": 30}, {"order": "spins opposed in all of the Fe–Fe pairs at 2.51 Å, half at 2.75 Å, all at 4.11 Å, none at 4.64 Å and none at 4.69 Å", "energy_meV_per_magnetic_atom": 141}]}, "structure": {"cell": {"a": 3.906, "b": 6.569, "c": 12.991}, "sites": [["Zr", "2a", 0, 0, 0], ["Zr", "4j", 0.5, 0, 0.3726], ["Fe", "8l", 0, 0.3136, 0.3218], ["Ge", "4h", 0, 0.1996, 0.5], ["Si", "4i", 0, 0, 0.2203]], "relaxed_in": "r²SCAN", "starting_structure": "a calculated one from the Open Quantum Materials Database"}, "ground_state": {"method": "r²SCAN", "program": "dft", "energy_above_hull_meV_per_atom": 10}, "notes_on_the_results": {"notes": ["By their coarse meshes of k-points, the list's energies can be several meV off.", "Spins are parallel out to 2.45 Å, and opposed in half of the Fe–Fe pairs at 2.83 Å and in all at 3.91 Å. The spins form (110) layers 1.2 to 2.1 Å apart, two up and two down.", "This is the lowest state found from 23 collinear starts. The list's distances and energies, per Fe, are from rougher runs with fewer k-points, on the structure relaxed from parallel spins. With the two compared states relaxed and with the full k-points, this state lies 10.3 meV per Fe below parallel spins. The list leaves out further states, from +36 up.", "In its magnetic order, a distortion shifts atoms by up to 0.04 Å, which is averaged out in the structure that is given."]}}